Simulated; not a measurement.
{"series": "Capture at the levels of Al_Hf–Ti_Hf in monoclinic HfO₂", "what_changes": "the charge", "about": "These values are gathered from the members' own records, and the series may have further members that aren't given here. A pair of members is compared in the methods that have both. The methods disagree on it if two put it in opposite orders, each by more than any stated margin, and it's otherwise too close to tell if one is within that margin. Signs are counted likewise. A percentage is null where the mean size is within the margin. Agreement between methods doesn't show that they're right.", "quantities": [{"quantity": "the level above the valence band, in eV", "methods_and_checks": ["DFT, in supercells of 120 to 224 sites, with the screened hybrid HSE06, r²SCAN with 1/ε∞ of exact exchange (DD-r²SCAN), the middle-range hybrid HISS and plain r²SCAN. Each has its own band edges and its own curves, along the line between the two charges' minima. A small v is a vacancy. HSE06's levels passed their lab check, missing 55 measured ones, mostly in Si, Ge and GaN, by 0.13 eV on average (10% of the gap), while HISS's and r²SCAN's failed it. HSE06's differences within a host missed by 0.14 eV, nearly their own mean size, its only three in oxides were about 0.4 eV too shallow, and no gate oxide or silicon nitride was checked."], "members": [{"member": "(+1/0)", "note": "Its own record has further notes. It's outside the gap in r²SCAN. The search for starts, in HSE06 or r²SCAN, met a state well under its own lowest Al_Hf–Ti_Hf(+1), at this charge or another, in which the host had rearranged further or another defect had formed. That state wasn't taken as a start. The search for starts, in HSE06 or r²SCAN, met a state well under its own lowest Al_Hf–Ti_Hf(0), at this charge or another, in which the host had rearranged further or another defect had formed. That state wasn't taken as a start.", "HSE06": 0.63, "DD-r²SCAN": 1.07, "r²SCAN": -0.03}, {"member": "(0/-1)", "note": "Its own record has further notes. The search for starts, in HSE06 or r²SCAN, met a state well under its own lowest Al_Hf–Ti_Hf(0), at this charge or another, in which the host had rearranged further or another defect had formed. That state wasn't taken as a start.", "HSE06": 0.91, "DD-r²SCAN": 1.43, "HISS": 1.49, "r²SCAN": 0.23}, {"member": "(-1/-2)", "note": "Its own record has further notes.", "HSE06": 4.0, "DD-r²SCAN": 4.3, "HISS": 4.18, "r²SCAN": 3.56}, {"member": "(-2/-3)", "note": "Its own record has further notes.", "HSE06": 5.39, "DD-r²SCAN": 5.74, "HISS": 5.94, "r²SCAN": 4.53}], "agreement": {"margin": 0.03, "all methods": {"on_each_member's_sign": {"disagree": 0}, "on_each_pair's_order": {"agree": 6, "disagree": 0}}, "DD-r²SCAN against HSE06": {"on_each_member's_sign": {"agree": 4, "disagree": 0}, "on_each_pair's_order": {"agree": 6, "disagree": 0}, "mean_difference": 0.403, "mean_absolute_difference_as_percent_of_the_mean_size": 14.7, "mean_absolute_difference_in_changes_between_members_as_percent_of_their_mean_size": 4.3}, "r²SCAN against HSE06": {"on_each_member's_sign": {"disagree": 0}, "on_each_pair's_order": {"agree": 6, "disagree": 0}, "mean_difference": -0.66, "mean_absolute_difference_as_percent_of_the_mean_size": 24.2, "mean_absolute_difference_in_changes_between_members_as_percent_of_their_mean_size": 7.4}, "HISS against HSE06": {"on_each_member's_sign": {"disagree": 0}, "on_each_pair's_order": {"disagree": 0}, "mean_difference": 0.437, "mean_absolute_difference_as_percent_of_the_mean_size": 12.7, "mean_absolute_difference_in_changes_between_members_as_percent_of_their_mean_size": 8.9}}}, {"quantity": "the mean of the two charges' relaxation energies, in eV", "methods_and_checks": ["DFT, in supercells of 120 to 224 sites, with the screened hybrid HSE06, r²SCAN with 1/ε∞ of exact exchange (DD-r²SCAN), the middle-range hybrid HISS and plain r²SCAN. Each has its own band edges and its own curves, along the line between the two charges' minima. A small v is a vacancy. These missed their lab check: 20 in HSE06, mostly in GaN, were too large by 0.17 eV on average (53% of their mean), as an offset and not a factor, though changes within a host were good to 28%."], "members": [{"member": "(+1/0)", "note": "Its own record has further notes. HSE06's, DD-r²SCAN's and r²SCAN's rest on an extended curve.", "HSE06": 1.03, "DD-r²SCAN": 1.25, "r²SCAN": 0.66}, {"member": "(0/-1)", "note": "Its own record has further notes. HSE06's and r²SCAN's rest on an extended curve.", "HSE06": 1.29, "DD-r²SCAN": 1.38, "HISS": 1.53}, {"member": "(-1/-2)", "note": "Its own record has further notes.", "HSE06": 1.01, "DD-r²SCAN": 1.06, "HISS": 1.13, "r²SCAN": 0.88}, {"member": "(-2/-3)", "note": "Its own record has further notes. r²SCAN's rests on an extended curve.", "HSE06": 0.92, "DD-r²SCAN": 0.99, "HISS": 1.07, "r²SCAN": 0.72}]}, {"quantity": "the classical barrier to capturing an electron, in eV, where the level is in the gap and the curves give one under 2.5", "methods_and_checks": ["DFT, in supercells of 120 to 224 sites, with the screened hybrid HSE06, r²SCAN with 1/ε∞ of exact exchange (DD-r²SCAN), the middle-range hybrid HISS and plain r²SCAN. Each has its own band edges and its own curves, along the line between the two charges' minima. A small v is a vacancy. These missed their lab check: half of 16 in HSE06 were 0.12 to 2.3 eV where the measured activation energy is under 0.09, so a high one doesn't show that the real capture is slow."], "members": [{"member": "(+1/0)", "note": "Its own record has further notes. HSE06's is over 2.5."}, {"member": "(0/-1)", "note": "Its own record has further notes. HSE06's is over 2.5."}, {"member": "(-1/-2)", "note": "Its own record has further notes. r²SCAN's rests on an extended curve.", "r²SCAN": 0.01}, {"member": "(-2/-3)", "note": "Its own record has further notes.", "DD-r²SCAN": 0.0, "HISS": 0.04}]}, {"quantity": "the classical barrier to capturing a hole, in eV, where the level is in the gap and the curves give one under 2.5", "methods_and_checks": ["DFT, in supercells of 120 to 224 sites, with the screened hybrid HSE06, r²SCAN with 1/ε∞ of exact exchange (DD-r²SCAN), the middle-range hybrid HISS and plain r²SCAN. Each has its own band edges and its own curves, along the line between the two charges' minima. A small v is a vacancy. These missed their lab check: half of 16 in HSE06 were 0.12 to 2.3 eV where the measured activation energy is under 0.09, so a high one doesn't show that the real capture is slow."], "members": [{"member": "(+1/0)", "note": "Its own record has further notes. HSE06's and DD-r²SCAN's rest on an extended curve.", "HSE06": 0.03, "DD-r²SCAN": 0.0}, {"member": "(0/-1)", "note": "Its own record has further notes. HSE06's, DD-r²SCAN's, HISS's and r²SCAN's rest on an extended curve.", "HSE06": 0.02, "DD-r²SCAN": 0.0, "HISS": 0.0, "r²SCAN": 0.07}, {"member": "(-1/-2)", "note": "Its own record has further notes. HSE06's is over 2.5."}, {"member": "(-2/-3)", "note": "Its own record has further notes. HSE06's is over 2.5."}]}]}